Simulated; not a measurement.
{"formula": "TiSi2", "space_group": "Cmcm", "property": "orbital make-up of the electronic states", "method": {"name": "r²SCAN, with Löwdin's projections of the states", "program": "our DFT code", "known_error": "In our tests on 61 crystals, our DFT code and VASP agreed within 0.05 eV on a centre and 1 point on a share nine times in ten, but another choice of orbitals often changes a share by 10 to 60% of itself, and typically moves a centre by 0.1 eV, or by 0.3 for an early metal's d and 0.7 for a metal's p."}, "notes": ["Our DFT code projects the states on free atoms' orbitals, made orthogonal by Löwdin's method, and our own script averages over energy, so counts and shares are approximate.", "A shell's centre is the mean energy of the middle 80% of its filled states, over all its element's atoms, and its marks are the means around their 10% and 90% points. Its count includes its share of the bonds, so a formally empty shell has one too.", "Energies are from the Fermi level, and states are counted down to −17 eV. A shell may have gaps between its marks, so its centre is a mean and needn't be a level. Weight in a distant band can pull a mark far out, and the centre too.", "Densities of states are of both spins, and are converged to about 5%, except beside narrow peaks and in dips. Those at the Fermi level are averaged over about 0.1 eV, so beside a steep edge they take in its tail.", "The rest of the states lies in shells that aren't named, such as most elements' outer s, or in no orbital, as between the atoms. Most metals' empty p shells aren't projected on, so their neighbours' counts and shares take in part of that weight."], "values": {"filled_shells": {"Ti 3d": {"electrons_per_atom": 3.2, "centre_eV": -2.54, "lower_mark_eV": -6.5, "upper_mark_eV": -0.6}, "Si 3p": {"electrons_per_atom": 2.8, "centre_eV": -4.58, "lower_mark_eV": -9.7, "upper_mark_eV": -1.8}}, "states_at_the_fermi_level_per_eV_per_atom": 0.24, "mean_states_per_eV_per_atom_in_ranges_from_the_fermi_level": {"−1.5 to 0 eV": 0.3, "−0.3 to 0 eV": 0.26, "0 to 0.3 eV": 0.24, "0 to 1.5 eV": 0.5}, "shares_at_the_fermi_level_percent": {"Ti 3d": 72, "Si 3p": 20, "the rest": 8}, "states_at_the_fermi_level_per_eV_per_atom_of_its_element": {"Ti 3d": 0.52, "Si 3p": 0.073}}, "structure": {"cell": {"a": 3.526, "b": 13.509, "c": 3.567}, "sites": [["Ti", "4c", 0, 0.1032, 0.25], ["Si", "4c", 0, 0.4417, 0.25], ["Si", "4c", 0, 0.7504, 0.25]], "relaxed_in": "r²SCAN", "starting_structure": "a calculated one from the Materials Project"}, "ground_state": {"method": "r²SCAN", "program": "our DFT code", "energy_above_hull_meV_per_atom": 0, "magnetic_order": "none"}, "notes_on_the_results": {"notes": ["Within 1.5 eV of the Fermi level the density of states, per eV and atom and averaged over about 0.1 eV, is highest (0.79) at the upper end of that range. Within 1.5 eV of the Fermi level it is lowest (0.18) at −0.45 eV."]}, "run_times": {"this_property": ["Our DFT code, r²SCAN single point with density of states (6 atoms, 10×10×10 k-mesh, 6,498-point k-mesh for the density of states): 12 s on 16 vCPUs (AMD EPYC)."]}}